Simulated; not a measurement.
{"formula": "V12Al3C8", "space_group": "P6_3/mcm", "property": "electric field gradients and quadrupole couplings", "method": {"name": "r²SCAN", "program": "dft", "known_error": "In our tests on 74 crystals, 83 quadrupole couplings of various elements lay typically 10% from the measured ones, and within 25% four times in five, though small ones can be far off."}, "notes": ["The gradients are for atoms at rest. Vzz is the tensor's principal value of largest size. A coupling is the size of eQVzz/h, for the isotope's tabulated quadrupole moment Q (Stone, IAEA, INDC(NDS)-0833, 2021). A site's number counts its element's sites in the structure's order."], "structure": {"cell": {"a": 5.035, "c": 22.597}, "sites": [["V", "4e", 0, 0, 0.1527], ["V", "8h", "1/3", "2/3", 0.1561], ["V", "12k", 0.3551, 0, 0.0545], ["Al", "6g", 0.3289, 0, 0.25], ["C", "4d", "1/3", "2/3", 0], ["C", "12k", 0.3332, 0, 0.6065]], "relaxed_in": "r²SCAN", "starting_structure": "a calculated one from the Materials Project"}, "values": {"sites": {"V1": {"Vzz_1e21_V_per_m2": 2.38, "asymmetry": 0.0, "isotope": "51V", "quadrupole_coupling_size_MHz": 2.99, "highest_NQR_line_MHz": 0.641}, "V2": {"Vzz_1e21_V_per_m2": 1.19, "asymmetry": 0.0, "isotope": "51V", "quadrupole_coupling_size_MHz": 1.49, "highest_NQR_line_MHz": 0.319}, "V3": {"Vzz_1e21_V_per_m2": 2.66, "asymmetry": 0.07, "isotope": "51V", "quadrupole_coupling_size_MHz": 3.34, "highest_NQR_line_MHz": 0.715}, "Al": {"Vzz_1e21_V_per_m2": -3.45, "asymmetry": 0.02, "Vzz_axis": "along c", "isotope": "27Al", "quadrupole_coupling_size_MHz": 12.2, "highest_NQR_line_MHz": 3.67}, "C1": {"Vzz_1e21_V_per_m2": -0.2, "asymmetry": 0.0}, "C2": {"Vzz_1e21_V_per_m2": -0.53, "asymmetry": 0.33}}}, "ground_state": {"method": "r²SCAN", "program": "dft", "energy_above_hull_meV_per_atom": 0, "magnetic_order": "none"}, "notes_on_the_results": {"notes": ["By Löwdin's projections, Al's p orbital along the axis of Vzz holds 0.99 electrons, and the two across it 0.71 each on average. These counts move charge from anions to cations, so they compare only between sites with like neighbours, and to about 0.03 electron. In our tests such counts followed large changes of a gradient, but not always those of about 10%.", "At V1, V2, V3, C1 and C2, a coarser mesh of k-points may change the gradient by up to a quarter, or by 0.04 × 10²¹ V/m² where it is small."]}, "run_times": {"this_property": ["r²SCAN single point with electric field gradients, 2 runs (46 atoms): 19 s (128 k-points) and 25 s (300 k-points) on 16 vCPUs (AMD EPYC).", "r²SCAN single point (46 atoms, 300 k-points): 38 s on 16 vCPUs (AMD EPYC).", "Together these used 22 vCPU-minutes."]}}